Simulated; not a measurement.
{"formula": "Cr2SnTeO8", "space_group": "Cmmm", "property": "phonon spectrum", "method": {"name": "harmonic phonons by finite displacements in r²SCAN+U", "program": "The DFT code for the forces and phonopy 4.13 for the interpolation, with our own scripts for the force constants and sums", "known_error": "In our tests of r²SCAN on magnetic insulators, mostly with a U, the highest optical frequency at Γ, without any longitudinal shift, was typically 1% from the measured one and at worst 35% (17 crystals), and the entropy, which lacks the spins' part, up to 22% too low (4)."}, "notes": ["The force constants are from frozen waves at 8 distinct wavevectors, on a superlattice that is at least 9 Å across.", "Its magnetic state has less symmetry than its space group, as has any distortion that comes with it, which can split modes, and where it makes two kinds of one named point, the softer is listed.", "The LO–TO splitting is from Born charges and ε∞ found by perturbation theory with PBEsol+U, on the crystal as relaxed in PBEsol+U, with a U of 2.8 eV on Cr, so the longitudinal modes and the highest frequency are less sure than the rest.", "The sums over the modes are given whether or not the crystal survives to each temperature, and leave out anharmonicity, thermal expansion and the spins' part.", "An instability between the calculated wavevectors could be missed, as could a weak one to a uniform strain.", "The Debye temperature is that of a Debye spectrum with the same mean frequency, and can lie far from the usual one, which rests on the sound waves.", "Wavevectors q are in the reciprocal axes of the conventional cell.", "The values leave out spin–orbit coupling.", "The remaining notes are on the crystal's structure and ground state.", "In our tests on oxides, the gap in r²SCAN with a U missed measured ones by 0.5 eV on average, and was about as often too wide as too narrow.", "r²SCAN+U can choose the wrong magnetic order, or give one to a crystal that really has none."], "caution": "Some of these results are doubtful; see the notes after them.", "structure": {"cell": {"a": 6.409, "b": 6.563, "c": 6.199}, "sites": [["Cr", "4k", 0, 0, 0.2492], ["Sn", "2b", 0.5, 0, 0], ["Te", "2c", 0.5, 0, 0.5], ["O", "4g", 0.1885, 0, 0], ["O", "4h", 0.2008, 0, 0.5], ["O", "8n", 0, 0.3051, 0.2651]], "relaxed_in": "r²SCAN+U (U = 1 eV on Cr)", "starting_structure": "a calculated one from the Alexandria database"}, "values": {"has_imaginary_modes": false, "highest_frequency_cm-1": 801, "optical_frequencies_at_gamma_cm-1": [123, 130, 195, 200, 249, 261, 279, 279, 294, 304, 305, 307, 333, 348, 371, 374, 406, 494, 498, 502, 506, 560, 573, 573, 597, 605, 609, 655, 667, 667, 726, 728, 777], "frequencies_at_zone_boundary_cm-1": {"q = (1, 0, 0)": [93, 111, 123, 127, 192, 200, 211, 219, 243, 267, 273, 277, 294, 295, 306, 315, 335, 399, 406, 424, 498, 503, 510, 528, 528, 551, 574, 576, 577, 611, 650, 669, 717, 736, 754, 786], "q = (0, 0, 1/2)": [98, 106, 117, 121, 184, 215, 217, 221, 223, 273, 287, 289, 298, 318, 326, 327, 329, 347, 355, 400, 494, 498, 513, 545, 557, 583, 588, 591, 655, 658, 666, 667, 688, 743, 753, 760], "q = (1, 0, 1/2)": [105, 137, 142, 165, 221, 221, 234, 243, 247, 249, 254, 263, 279, 281, 314, 318, 349, 366, 383, 410, 502, 514, 516, 528, 547, 562, 563, 572, 586, 601, 651, 667, 734, 741, 754, 769], "q = (1/2, 1/2, 0)": [118, 121, 159, 176, 177, 184, 199, 222, 252, 256, 258, 280, 298, 298, 306, 318, 364, 386, 398, 412, 477, 507, 510, 530, 553, 554, 567, 581, 646, 652, 652, 684, 705, 708, 764, 798], "q = (1/2, 1/2, 1/2)": [131, 157, 172, 173, 180, 186, 224, 228, 235, 275, 287, 296, 300, 300, 302, 313, 330, 346, 358, 384, 483, 491, 530, 544, 547, 557, 575, 580, 643, 655, 663, 686, 728, 737, 743, 764]}, "dispersion_cm-1": {"(ζ, 0, 0)": {"ζ = 0": [0, 0, 0, 123, 130, 197, 200, 249, 261, 279, 279, 294, 304, 305, 333, 348, 348, 371, 396, 406, 494, 498, 502, 506, 560, 573, 573, 597, 605, 609, 660, 667, 726, 728, 769, 777], "ζ = 1/2*": [96, 100, 122, 185, 190, 191, 201, 240, 242, 281, 282, 295, 298, 305, 309, 330, 333, 380, 406, 412, 479, 500, 503, 529, 558, 570, 572, 578, 588, 613, 654, 692, 705, 743, 768, 801], "ζ = 1": [93, 111, 123, 127, 192, 200, 211, 219, 243, 267, 273, 277, 294, 295, 306, 315, 335, 399, 406, 424, 498, 503, 510, 528, 528, 551, 574, 576, 577, 611, 650, 669, 717, 736, 754, 786]}, "(0, ζ, 0)": {"ζ = 0": [0, 0, 0, 123, 132, 195, 200, 253, 261, 279, 279, 294, 305, 307, 315, 333, 371, 374, 391, 406, 494, 498, 502, 506, 572, 573, 573, 605, 609, 655, 667, 667, 726, 728, 739, 777], "ζ = 1/2*": [48, 98, 122, 161, 165, 186, 209, 226, 228, 230, 273, 277, 278, 304, 310, 348, 368, 381, 390, 421, 499, 500, 505, 518, 546, 560, 573, 595, 642, 648, 652, 668, 696, 715, 755, 779], "ζ = 1": [93, 111, 123, 127, 192, 200, 211, 219, 243, 267, 273, 277, 294, 295, 306, 315, 335, 399, 406, 424, 498, 503, 510, 528, 528, 551, 574, 576, 577, 611, 650, 669, 717, 736, 754, 786]}, "(0, 0, ζ)": {"ζ = 0": [0, 0, 0, 123, 130, 195, 204, 249, 261, 279, 279, 294, 304, 305, 307, 336, 348, 371, 374, 406, 494, 498, 506, 560, 572, 573, 597, 605, 609, 655, 667, 667, 690, 728, 736, 777], "ζ = 1/4*": [54, 62, 115, 127, 147, 168, 232, 233, 255, 274, 290, 296, 301, 304, 311, 333, 342, 356, 367, 403, 497, 502, 502, 554, 563, 577, 593, 594, 640, 655, 667, 667, 689, 737, 740, 772], "ζ = 1/2": [98, 106, 117, 121, 184, 215, 217, 221, 223, 273, 287, 289, 298, 318, 326, 327, 329, 347, 355, 400, 494, 498, 513, 545, 557, 583, 588, 591, 655, 658, 666, 667, 688, 743, 753, 760]}}, "density_of_states": {"bin_width_cm-1": 50, "percent_of_modes": [0, 1, 7, 8, 9, 11, 11, 6, 2, 4, 9, 10, 5, 6, 6, 5, 0]}, "mean_frequency_cm-1": 417, "mean_frequency_by_element_cm-1": {"Cr": 313, "Sn": 214, "Te": 262, "O": 488}, "debye_temperature_of_the_mean_frequency_K": 800, "widest_gap_cm-1": 53, "branch_groups": [{"branches": 20, "range_cm-1": [0, 424], "kinetic_energy_percent": {"O": 45, "Cr": 27, "Sn": 14, "Te": 13}}, {"branches": 16, "range_cm-1": [477, 801], "kinetic_energy_percent": {"O": 93}}], "zero_point_energy_meV_per_atom": 77.5, "vibrational_free_energy_meV_per_atom": {"50 K": 77, "100 K": 77, "200 K": 71, "298 K": 58, "600 K": -14, "1000 K": -164}, "vibrational_entropy_J_per_K_mol_atoms": {"50 K": 0.5, "100 K": 2.7, "200 K": 9.1, "298 K": 15.3, "600 K": 29.7, "1000 K": 41.6}, "isochoric_heat_capacity_J_per_K_mol_atoms": {"50 K": 1.4, "100 K": 5.7, "200 K": 13.2, "298 K": 17.7, "600 K": 22.6, "1000 K": 24.1}, "isochoric_specific_heat_at_298_K_J_per_g_K": 0.444, "mean_on_site_force_constant_N_per_m": {"Cr": 342, "Sn": 442, "Te": 707, "O": 258}, "rms_displacement_along_one_axis_at_298_K_Å": null, "rms_displacement_along_one_axis_at_0_K_Å": null, "rms_displacement_by_axis_at_298_K_Å": null}, "ground_state": {"method": "r²SCAN+U", "program": "dft", "energy_above_hull_meV_per_atom": 44, "magnetic_order": "antiferromagnetic"}, "notes_on_the_results": {"notes": ["No mode is imaginary at the wavevectors that were calculated. Between them the interpolation dips to 9i cm⁻¹ in a few modes, which is probably its own error.", "The optical frequencies at Γ are without the shift of the longitudinal modes, which takes none above the highest.", "The zone's boundary is listed only where a wave doubles the cell. The softest mode there has 71% of its kinetic energy on Sn and 18% on O, and moves the atoms mostly along b. Sn moves furthest.", "The displacements are unsettled and may be far off, and the sums at 50 to 200 K are less sure than the rest, since they rest on the longest waves, which the interpolation makes too soft.", "The forces are those of its calculated antiferromagnetic order at 0 K.", "The dispersion's lines are in the reciprocal axes of the conventional cell, and run from Γ up to the wave that doubles the primitive cell. A point with * is interpolated, which is least sure for the lowest branches, and can make a real mode imaginary. At ζ = 0 the longitudinal modes have their shift for that direction. On a superlattice under 10 Å across, a low mode with * can be off by half or more, as one was in our test of HfVGe. The moments make some equivalent directions unlike. Each line is only one of those, and its indices don't say which. Here the interpolation may well make the lowest modes too soft."]}, "run_times": {"this_property": ["r²SCAN+U single point, 102 runs (spin-polarised): from 12 s (24 atoms, 96 k-points) to 57 s (48 atoms, 48 k-points) on 16 vCPUs (AMD EPYC), summing to 61 min.", "PBEsol+U single point, 2 runs (24 atoms, spin-polarised): 9 s (32 k-points) and 88 s (144 k-points) on 4 vCPUs (AMD EPYC).", "PBEsol+U single point (24 atoms, 192 k-points, spin-polarised): 18 s on 16 vCPUs (Intel Xeon).", "PBEsol+U relaxation (24 atoms, 80 k-points, spin-polarised, 5 steps): 18 s on 16 vCPUs (Intel Xeon).", "PBEsol+U single point with band energies, 2 runs (24 atoms, 144 k-points, spin-polarised): 28 s (bands at 25 k-points) and 61 s (bands at 132 k-points) on 4 vCPUs.", "PBEsol+U DFPT permittivity and Born charges with their ground state (24 atoms, 96 k-points, 96-point k-mesh for the field's response in a reduced basis, spin-polarised): 3.7 min on one H100 GPU.", "phonopy, phonon spectrum and thermal properties from given force constants (12 atoms): 4 s on 4 vCPUs (AMD EPYC).", "phonopy, phonon density of states from given force constants (12 atoms): 2 s on 4 vCPUs (AMD EPYC).", "phonopy, phonon dispersion from given force constants (12 atoms): 1 s on 4 vCPUs (AMD EPYC).", "Together these used 17 vCPU-hours and 3.7 min of an H100."]}}